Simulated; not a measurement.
{"material": "Si₀.₄₃₇₅Ge₀.₅Sn₀.₀₆₂₅/Si on Si₀.₇₅Ge₀.₂₅(001)", "family": "junctions of silicon, germanium and tin", "design": {"substrate": "Si0.75Ge0.25", "face": "001", "first": "Si0.4375Ge0.5Sn0.0625", "second": "Si"}, "junction": "Si₀.₄₃₇₅Ge₀.₅Sn₀.₀₆₂₅/Si on Si₀.₇₅Ge₀.₂₅(001)", "substrate": "Si0.75Ge0.25", "face": "001", "method": "VASP. Each layer is strained to the substrate's lattice and relaxed in r²SCAN+rVV10. Its band edges are HSE06's, plus the shift that spin–orbit coupling gives the valence edge in r²SCAN. A superlattice of the two, relaxed in r²SCAN, lines them up. An alloy's conduction edge is the centre of its lowest unfolded valley. Its valence edge comes from the centre of its cell's three top levels, split again by the standard three-band formula, with its parents' calculated splitting under this strain and the cell's own strength of spin–orbit coupling.", "check_against_measurements": {"summary": "Against 19 measured junctions on (001), the barrier for holes missed by 0.10 eV on average, which passed narrowly. Most were measured by only one laboratory each, 17 have pure silicon as one side, and only three differ in tin, by up to 10%. The four barriers for electrons all join silicon to alloys with at most 35% germanium, so those in germanium-rich or tin alloys are unchecked, as are junctions of germanium with its tin alloys, the (110) face and the gaps.", "properties": {"barrier for holes": {"bar": "met", "least_change_taken_as_resolved": "0.2 eV"}, "barrier for electrons": {"bar": "missed, with only four measured junctions against the six needed, though those were 0.05 eV off on average", "least_change_taken_as_resolved": "0.2 eV"}}}, "limits": "The atoms are at rest and the interfaces abrupt. Each layer is taken as coherent and uniform, whether or not it could be grown so. This method's gaps are mostly too small, by up to about 0.3 eV in cubic III–V compounds, 0.5 in cubic II–VI ones and 0.9 in ZnO, so it can close a narrow gap that is really open. Against the centre of the top levels in cells of 256 atoms, in r²SCAN without spin–orbit coupling, an alloy's valence edge was mostly within 0.04 eV, but up to 0.12 too low in alloys of very unlike anions, whose highest, partly localised level lay up to 0.18 above it. The small cell also mixes the valleys, so the conduction edge can lie 0.3 eV above the cell's lowest level, and is then uncertain by about 0.1.", "definition": "A barrier is the step in energy that a carrier meets in passing from the first layer into the second, as the mean of the superlattice's two interfaces. For electrons it is the second layer's conduction edge less the first's, and for holes the first layer's valence edge less the second's.", "barriers_eV": {"HSE06": {"electrons": -0.315, "holes": 0.538}, "HSE06 with spin–orbit coupling": {"electrons": -0.315, "holes": 0.613}}, "alignment_as_calculated": "of type II, with electrons in the second layer and holes in the first, whose edges lie 0.35 eV apart", "first_layer": {"material": "Si0.4375Ge0.5Sn0.0625", "cell": "one special quasirandom structure of 32 atoms", "unstrained_a_by_Vegards_law_A": 5.61, "mean_strain_in_plane_percent": -2.21, "strain_along_growth_axis_percent": 1.45, "mean_tensile_stress_in_plane_GPa": -3.5, "mean_bond_lengths_A": {"Ge–Ge": 2.429, "Ge–Sn": 2.544, "Si–Ge": 2.381, "Si–Si": 2.357, "Si–Sn": 2.514}, "band_gap_eV": {"HSE06": 0.742, "HSE06 with spin–orbit coupling": 0.663}, "HSE06_valleys_above_conduction_edge_eV": {"Δ": [0.0, 0.0, 0.28], "X": [0.15, 0.13, 0.34], "L": [0.49, 0.46, 0.45, 0.48], "Γ": [1.4]}, "splitting_of_top_two_valence_bands_from_its_parents_under_this_strain_eV": 0.114, "small_cells_own_highest_level_above_the_valence_edge_eV": 0.009, "structure_before_relaxing": {"cell_A": [[7.758, 0.0, 0.0], [0.0, 7.758, 0.0], [0.0, 0.0, 11.458]], "symbols": ["Ge", "Ge", "Ge", "Sn", "Si", "Ge", "Si", "Si", "Si", "Si", "Ge", "Ge", "Ge", "Sn", "Si", "Ge", "Si", "Ge", "Ge", "Si", "Ge", "Ge", "Si", "Si", "Ge", "Si", "Ge", "Ge", "Si", "Si", "Si", "Ge"], "positions_A": [[0.0, 0.0, 0.716], [1.94, 0.0, 2.148], [1.94, 1.94, 3.581], [0.0, 1.94, 5.013], [0.0, 0.0, 6.445], [1.94, 0.0, 7.878], [1.94, 1.94, 9.31], [0.0, 1.94, 10.742], [0.0, 3.879, 0.716], [1.94, 3.879, 2.148], [1.94, 5.819, 3.581], [0.0, 5.819, 5.013], [0.0, 3.879, 6.445], [1.94, 3.879, 7.878], [1.94, 5.819, 9.31], [0.0, 5.819, 10.742], [3.879, 0.0, 0.716], [5.819, 0.0, 2.148], [5.819, 1.94, 3.581], [3.879, 1.94, 5.013], [3.879, 0.0, 6.445], [5.819, 0.0, 7.878], [5.819, 1.94, 9.31], [3.879, 1.94, 10.742], [3.879, 3.879, 0.716], [5.819, 3.879, 2.148], [5.819, 5.819, 3.581], [3.879, 5.819, 5.013], [3.879, 3.879, 6.445], [5.819, 3.879, 7.878], [5.819, 5.819, 9.31], [3.879, 5.819, 10.742]]}, "structure_after_relaxing": {"cell_A": [[7.758, 0.0, 0.0], [0.0, 7.758, 0.0], [0.0, 0.0, 11.382]], "symbols": ["Ge", "Ge", "Ge", "Sn", "Si", "Ge", "Si", "Si", "Si", "Si", "Ge", "Ge", "Ge", "Sn", "Si", "Ge", "Si", "Ge", "Ge", "Si", "Ge", "Ge", "Si", "Si", "Ge", "Si", "Ge", "Ge", "Si", "Si", "Si", "Ge"], "positions_A": [[-0.02, 0.027, 0.686], [1.986, -0.003, 2.079], [2.053, 1.975, 3.483], [-0.012, 1.91, 4.981], [0.003, -0.078, 6.512], [1.935, -0.008, 7.892], [1.937, 1.853, 9.38], [-0.022, 1.963, 10.674], [-0.0, 3.85, 0.713], [1.93, 3.885, 2.079], [1.94, 5.789, 3.532], [-0.017, 5.862, 4.989], [-0.122, 3.969, 6.459], [1.991, 3.871, 7.871], [1.956, 5.893, 9.348], [-0.024, 5.79, 10.668], [3.899, 0.015, 0.664], [5.773, -0.006, 2.078], [5.717, 1.955, 3.451], [3.908, 1.961, 4.959], [3.882, 0.03, 6.395], [5.825, -0.007, 7.884], [5.813, 1.964, 9.275], [3.896, 1.913, 10.676], [3.879, 3.874, 0.692], [5.831, 3.885, 2.077], [5.822, 5.809, 3.504], [3.901, 5.794, 4.976], [3.995, 3.844, 6.339], [5.76, 3.879, 7.874], [5.79, 5.788, 9.247], [3.897, 5.855, 10.675]]}}, "second_layer": {"material": "Si", "cell": "four atoms", "unstrained_a_by_Vegards_law_A": 5.432, "mean_strain_in_plane_percent": 0.99, "strain_along_growth_axis_percent": -0.77, "mean_tensile_stress_in_plane_GPa": 1.8, "mean_bond_lengths_A": {"Si–Si": 2.362}, "band_gap_eV": {"HSE06": 0.964, "HSE06 with spin–orbit coupling": 0.961}, "HSE06_valleys_above_conduction_edge_eV": {"Δ": [0.16, 0.16, 0.0], "X": [0.31, 0.31, 0.16], "L": [1.12, 1.12, 1.12, 1.12], "Γ": [2.22]}, "r2SCAN_splitting_of_top_two_valence_bands_eV": 0.117, "structure_before_relaxing": {"cell_A": [[3.879, 0.0, 0.0], [0.0, 3.879, 0.0], [0.0, 0.0, 5.382]], "symbols": ["Si", "Si", "Si", "Si"], "positions_A": [[0.0, 0.0, 0.673], [1.94, 0.0, 2.018], [1.94, 1.94, 3.364], [0.0, 1.94, 4.709]]}, "structure_after_relaxing": {"cell_A": [[3.879, 0.0, 0.0], [0.0, 3.879, 0.0], [0.0, 0.0, 5.39]], "symbols": ["Si", "Si", "Si", "Si"], "positions_A": [[-0.0, 0.0, 0.674], [1.94, -0.0, 2.021], [1.94, 1.94, 3.369], [0.0, 1.94, 4.716]]}}, "superlattice_before_relaxing": {"cell_A": [[7.758, 0.0, 0.0], [0.0, 7.758, 0.0], [0.0, 0.0, 33.244]], "symbols": ["Ge", "Ge", "Ge", "Sn", "Si", "Ge", "Si", "Si", "Si", "Si", "Ge", "Ge", "Ge", "Sn", "Si", "Ge", "Si", "Ge", "Ge", "Si", "Ge", "Ge", "Si", "Si", "Ge", "Si", "Ge", "Ge", "Si", "Si", "Si", "Ge", "Ge", "Ge", "Ge", "Sn", "Si", "Si", "Ge", "Ge", "Si", "Ge", "Ge", "Si", "Ge", "Si", "Ge", "Ge", "Si", "Si", "Si", "Si", "Si", "Si", "Si", "Si", "Si", "Si", "Si", "Si", "Si", "Si", "Si", "Si", "Si", "Si", "Si", "Si", "Si", "Si", "Si", "Si", "Si", "Si", "Si", "Si", "Si", "Si", "Si", "Si", "Si", "Si", "Si", "Si", "Si", "Si", "Si", "Si", "Si", "Si", "Si", "Si", "Si", "Si", "Si", "Si"], "positions_A": [[7.738, 0.027, 0.686], [1.986, 7.755, 2.079], [2.053, 1.975, 3.483], [7.746, 1.91, 4.981], [0.003, 7.68, 6.512], [1.935, 7.751, 7.892], [1.937, 1.853, 9.38], [7.736, 1.963, 10.674], [7.758, 3.85, 0.713], [1.93, 3.885, 2.079], [1.94, 5.789, 3.532], [7.741, 5.862, 4.989], [7.636, 3.969, 6.459], [1.991, 3.871, 7.871], [1.956, 5.893, 9.348], [7.734, 5.79, 10.668], [3.899, 0.015, 0.664], [5.773, 7.752, 2.078], [5.717, 1.955, 3.451], [3.908, 1.961, 4.959], [3.882, 0.03, 6.395], [5.825, 7.751, 7.884], [5.813, 1.964, 9.275], [3.896, 1.913, 10.676], [3.879, 3.874, 0.692], [5.831, 3.885, 2.077], [5.822, 5.809, 3.504], [3.901, 5.794, 4.976], [3.995, 3.844, 6.339], [5.76, 3.879, 7.874], [5.79, 5.788, 9.247], [3.897, 5.855, 10.675], [7.738, 0.027, 12.068], [1.986, 7.755, 13.461], [2.053, 1.975, 14.866], [7.746, 1.91, 16.363], [7.758, 3.85, 12.095], [1.93, 3.885, 13.461], [1.94, 5.789, 14.914], [7.741, 5.862, 16.371], [3.899, 0.015, 12.046], [5.773, 7.752, 13.461], [5.717, 1.955, 14.833], [3.908, 1.961, 16.342], [3.879, 3.874, 12.074], [5.831, 3.885, 13.46], [5.822, 5.809, 14.886], [3.901, 5.794, 16.358], [0.0, 0.0, 17.747], [1.94, 0.0, 19.095], [1.94, 1.94, 20.442], [0.0, 1.94, 21.79], [0.0, 0.0, 23.137], [1.94, 0.0, 24.485], [1.94, 1.94, 25.832], [0.0, 1.94, 27.18], [0.0, 0.0, 28.527], [1.94, 0.0, 29.875], [1.94, 1.94, 31.222], [0.0, 1.94, 32.57], [0.0, 3.879, 17.747], [1.94, 3.879, 19.095], [1.94, 5.819, 20.442], [0.0, 5.819, 21.79], [0.0, 3.879, 23.137], [1.94, 3.879, 24.485], [1.94, 5.819, 25.832], [0.0, 5.819, 27.18], [0.0, 3.879, 28.527], [1.94, 3.879, 29.875], [1.94, 5.819, 31.222], [0.0, 5.819, 32.57], [3.879, 0.0, 17.747], [5.819, 0.0, 19.095], [5.819, 1.94, 20.442], [3.879, 1.94, 21.79], [3.879, 0.0, 23.137], [5.819, 0.0, 24.485], [5.819, 1.94, 25.832], [3.879, 1.94, 27.18], [3.879, 0.0, 28.527], [5.819, 0.0, 29.875], [5.819, 1.94, 31.222], [3.879, 1.94, 32.57], [3.879, 3.879, 17.747], [5.819, 3.879, 19.095], [5.819, 5.819, 20.442], [3.879, 5.819, 21.79], [3.879, 3.879, 23.137], [5.819, 3.879, 24.485], [5.819, 5.819, 25.832], [3.879, 5.819, 27.18], [3.879, 3.879, 28.527], [5.819, 3.879, 29.875], [5.819, 5.819, 31.222], [3.879, 5.819, 32.57]]}, "superlattice_after_relaxing": {"cell_A": [[7.758, 0.0, 0.0], [0.0, 7.758, 0.0], [0.0, 0.0, 33.244]], "symbols": ["Ge", "Ge", "Ge", "Sn", "Si", "Ge", "Si", "Si", "Si", "Si", "Ge", "Ge", "Ge", "Sn", "Si", "Ge", "Si", "Ge", "Ge", "Si", "Ge", "Ge", "Si", "Si", "Ge", "Si", "Ge", "Ge", "Si", "Si", "Si", "Ge", "Ge", "Ge", "Ge", "Sn", "Si", "Si", "Ge", "Ge", "Si", "Ge", "Ge", "Si", "Ge", "Si", "Ge", "Ge", "Si", "Si", "Si", "Si", "Si", "Si", "Si", "Si", "Si", "Si", "Si", "Si", "Si", "Si", "Si", "Si", "Si", "Si", "Si", "Si", "Si", "Si", "Si", "Si", "Si", "Si", "Si", "Si", "Si", "Si", "Si", "Si", "Si", "Si", "Si", "Si", "Si", "Si", "Si", "Si", "Si", "Si", "Si", "Si", "Si", "Si", "Si", "Si"], "positions_A": [[7.778, 0.007, 0.68], [1.998, 7.746, 2.098], [2.062, 1.981, 3.477], [7.742, 1.906, 4.959], [0.003, 7.687, 6.507], [1.934, 7.754, 7.887], [1.936, 1.85, 9.379], [7.73, 1.961, 10.666], [7.764, 3.88, 0.732], [1.937, 3.901, 2.091], [1.944, 5.789, 3.553], [7.738, 5.868, 4.992], [7.633, 3.963, 6.448], [1.99, 3.867, 7.864], [1.954, 5.894, 9.342], [7.728, 5.789, 10.66], [3.865, -0.02, 0.623], [5.768, 7.741, 2.027], [5.712, 1.943, 3.419], [3.916, 1.961, 4.95], [3.884, 0.036, 6.393], [5.827, 7.755, 7.877], [5.813, 1.965, 9.266], [3.9, 1.905, 10.668], [3.881, 3.915, 0.697], [5.831, 3.9, 2.084], [5.822, 5.823, 3.501], [3.908, 5.798, 4.982], [4.0, 3.842, 6.334], [5.761, 3.876, 7.868], [5.791, 5.787, 9.233], [3.902, 5.859, 10.665], [7.718, 0.027, 12.06], [1.977, 7.752, 13.425], [2.047, 1.964, 14.829], [7.764, 1.943, 16.361], [7.753, 3.846, 12.084], [1.931, 3.878, 13.436], [1.937, 5.789, 14.869], [7.763, 5.809, 16.35], [3.912, 0.013, 12.048], [5.774, 7.752, 13.496], [5.708, 1.981, 14.857], [3.87, 1.956, 16.34], [3.878, 3.87, 12.052], [5.821, 3.878, 13.442], [5.818, 5.774, 14.895], [3.871, 5.798, 16.338], [0.0, -0.097, 17.827], [1.967, -0.018, 19.106], [1.942, 1.934, 20.446], [-0.001, 1.936, 21.789], [-0.0, -0.001, 23.139], [1.935, 0.004, 24.494], [1.937, 1.939, 25.841], [0.0, 1.941, 27.183], [0.001, 0.005, 28.526], [1.932, 0.006, 29.879], [1.94, 1.954, 31.219], [0.009, 1.979, 32.573], [0.005, 3.97, 17.844], [1.963, 3.894, 19.129], [1.974, 5.823, 20.479], [-0.001, 5.821, 21.785], [0.0, 3.88, 23.135], [1.936, 3.876, 24.493], [1.94, 5.82, 25.837], [0.0, 5.821, 27.183], [-0.001, 3.878, 28.524], [1.942, 3.878, 29.857], [1.929, 5.81, 31.204], [0.009, 5.787, 32.577], [3.876, 0.019, 17.699], [5.79, -0.018, 19.102], [5.816, 1.935, 20.441], [3.88, 1.937, 21.796], [3.88, 0.01, 23.162], [5.824, 0.004, 24.493], [5.824, 1.939, 25.84], [3.882, 1.937, 27.183], [3.882, 0.002, 28.541], [5.831, 0.006, 29.883], [5.822, 1.95, 31.231], [3.875, 1.938, 32.567], [3.871, 3.856, 17.736], [5.794, 3.894, 19.117], [5.784, 5.821, 20.473], [3.88, 5.82, 21.846], [3.88, 3.868, 23.159], [5.824, 3.876, 24.493], [5.821, 5.821, 25.835], [3.882, 5.824, 27.183], [3.883, 3.881, 28.52], [5.82, 3.879, 29.87], [5.834, 5.815, 31.216], [3.875, 5.833, 32.519]]}, "run_times": ["r²SCAN+rVV10 relaxation of a strained layer in VASP, 2 runs (4 to 32 atoms): 111 to 1,213 s each on 16 vCPUs (AMD EPYC, Intel Xeon).", "r²SCAN and HSE06 levels of a strained layer in VASP, 2 runs (4 to 32 atoms): 34 to 1,561 s each on 16 vCPUs (Intel Xeon).", "r²SCAN levels of a strained layer, without and with spin–orbit coupling, in VASP, 2 runs (4 to 32 atoms): 35 to 613 s each on 16 vCPUs (Intel Xeon).", "r²SCAN relaxation of the superlattice in VASP (96 atoms): 906 s on 60 vCPUs (AMD EPYC)."]}